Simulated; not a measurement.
{"material": "amorphous Si₀.₇Hf₀.₃O₂ on monolayer WSe₂", "family": "amorphous insulators on monolayer channels", "design": {"channel": "WSe2", "host": "Si", "guest": "Hf", "share": 0.3, "nitrogen": 0}, "what": "one cell of amorphous Si₀.₇Hf₀.₃O₂", "formula": "Hf11O74Si26", "method": "Quenched from the melt with the learned potential PET-MAD, which also gave the vibrations, and relaxed with its cell in r²SCAN (our DFT code). The gap with vibrations is from one snapshot, so its difference from the gap at rest is noisy. A gap is at Γ. It passes over one filled level for every 20 anions, and up to as many empty ones that are spread over fewer than ten atoms. The optical permittivity is from r²SCAN in VASP.", "check_against_measurements": {"summary": "This method failed its check, against 20 barriers for holes by photoemission on MoS₂ and WS₂ of one or more layers. A change of insulator was 1.31 eV off (root mean square), where 0.5 was allowed and predicting no change gives 1.28. The values were 1.0 eV off, and the worst, one each of TiO₂ and ZnO, 2.5 eV. Three changes of channel on silica were 0.95 eV off, against 0.57. Six conduction edges by internal photoemission were from 0.4 eV too low to 1.4 eV too high. These figures are from before hydrogen was tethered to the anions in the melt. The channel's gap, which the barrier for electrons subtracts, is unchecked, as are the density, the permittivity and the bonds.", "properties": {}}, "caveats": ["By our own rule, a cell is partly crystallised if its cations' strongest Bragg peak is over half a perfect crystal's. Glassy ones have 0.15 to 0.4 of it, and some lie between.", "The hybrid's gaps of these glasses can miss those of real films by about 2 eV either way. Silica's is 9.9 eV against a measured 8.9 (Afanas'ev and Stesmans, 2000)."], "quench_ps": 13.8, "partly_crystallised": false, "density_g_cm3": 3.746, "optical_permittivity_zz": 2.486, "gap_ev": {"r2scan": 5.499, "hse06": 6.59, "dielectric_dependent_pbe0": 8.875, "dielectric_dependent_pbe0_with_vibrations": 8.562}, "cations": {"Hf": {"anions_around": 5.545, "median_bond_angstrom": 2.043}, "Si": {"anions_around": 4.0, "median_bond_angstrom": 1.621}}, "largest_force_left_ev_angstrom": 0.022, "structure_from_learned_potential": {"lattice_angstrom": [[11.904, 0.0, 0.0], [0.0, 11.904, 0.0], [0.0, 0.0, 11.904]], "sites_fractional": [["O", 0.7017, 0.6278, 0.9216], ["O", 0.2287, 0.8433, 0.0086], ["O", 0.9426, 0.8025, 0.0608], ["Si", 0.4022, 0.5424, 0.2824], ["O", 0.7147, 0.1574, 0.1875], ["Si", 0.3296, 0.9285, 0.0382], ["Si", 0.4884, 0.2221, 0.0911], ["O", 0.8259, 0.8654, 0.8648], ["O", 0.631, 0.138, 0.3894], ["O", 0.5247, 0.2134, 0.6113], ["O", 0.7304, 0.389, 0.963], ["O", 0.1735, 0.3132, 0.5038], ["O", 0.0089, 0.963, 0.9205], ["O", 0.6395, 0.5621, 0.6515], ["O", 0.1315, 0.5432, 0.4142], ["Si", 0.9094, 0.6659, 0.6031], ["Hf", 0.8876, 0.0825, 0.6307], ["Si", 0.3552, 0.9608, 0.7889], ["O", 0.8436, 0.5526, 0.5603], ["Si", 0.2631, 0.1597, 0.1534], ["O", 0.0289, 0.622, 0.6457], ["Hf", 0.1771, 0.7353, 0.8969], ["Hf", 0.1, 0.0496, 0.7797], ["Si", 0.3028, 0.5796, 0.7162], ["O", 0.1637, 0.8089, 0.4348], ["O", 0.5431, 0.4564, 0.8601], ["O", 0.222, 0.9318, 0.783], ["O", 0.4208, 0.4297, 0.5253], ["Si", 0.4401, 0.7645, 0.205], ["O", 0.4211, 0.8532, 0.1057], ["O", 0.9262, 0.1066, 0.7905], ["O", 0.1478, 0.3661, 0.9551], ["Hf", 0.4928, 0.5767, 0.5321], ["O", 0.8563, 0.003, 0.464], ["O", 0.3835, 0.0749, 0.7157], ["O", 0.8, 0.8088, 0.2205], ["Si", 0.4614, 0.8588, 0.5937], ["O", 0.1779, 0.5864, 0.9639], ["Hf", 0.2665, 0.4399, 0.4522], ["O", 0.3937, 0.6372, 0.1835], ["O", 0.1331, 0.1073, 0.4528], ["Hf", 0.7124, 0.5279, 0.0505], ["O", 0.7278, 0.1494, 0.6053], ["O", 0.2495, 0.6971, 0.7543], ["O", 0.7376, 0.5286, 0.2198], ["Si", 0.4667, 0.5175, 0.9654], ["Si", 0.289, 0.8601, 0.4038], ["Hf", 0.6861, 0.0122, 0.4823], ["Hf", 0.5862, 0.6444, 0.8008], ["O", 0.6604, 0.9001, 0.3675], ["O", 0.2673, 0.4752, 0.7952], ["O", 0.1498, 0.1614, 0.6686], ["Si", 0.6731, 0.8515, 0.2412], ["O", 0.521, 0.9896, 0.566], ["Si", 0.6422, 0.2228, 0.2834], ["Si", 0.658, 0.472, 0.3129], ["O", 0.5532, 0.5108, 0.0694], ["O", 0.7629, 0.9435, 0.6553], ["O", 0.7073, 0.3637, 0.5881], ["O", 0.1433, 0.2082, 0.1158], ["O", 0.5402, 0.2829, 0.982], ["O", 0.3734, 0.8053, 0.316], ["O", 0.5297, 0.0938, 0.0791], ["O", 0.6517, 0.2757, 0.7818], ["Si", 0.7222, 0.4961, 0.5668], ["Hf", 0.9979, 0.9084, 0.45], ["O", 0.2831, 0.0302, 0.1159], ["O", 0.3122, 0.4426, 0.2896], ["O", 0.4368, 0.5969, 0.6948], ["O", 0.9651, 0.2353, 0.9972], ["O", 0.2762, 0.1812, 0.2885], ["Si", 0.651, 0.2534, 0.647], ["O", 0.0168, 0.9706, 0.6171], ["Hf", 0.1305, 0.6587, 0.5191], ["Si", 0.9088, 0.8808, 0.1717], ["O", 0.387, 0.9723, 0.9204], ["O", 0.2534, 0.5624, 0.5889], ["O", 0.0192, 0.7525, 0.8613], ["O", 0.2665, 0.9804, 0.3507], ["O", 0.5278, 0.7526, 0.5507], ["O", 0.3851, 0.6073, 0.4041], ["O", 0.988, 0.8924, 0.2834], ["Si", 0.1011, 0.2431, 0.9904], ["O", 0.9557, 0.7494, 0.4985], ["O", 0.1455, 0.1499, 0.9022], ["Si", 0.2595, 0.1053, 0.3989], ["O", 0.8911, 0.0029, 0.1142], ["Si", 0.4416, 0.1075, 0.5974], ["O", 0.3517, 0.4539, 0.9937], ["O", 0.7287, 0.0899, 0.978], ["O", 0.5755, 0.7562, 0.2265], ["O", 0.6941, 0.3414, 0.3277], ["O", 0.3555, 0.1286, 0.4946], ["Si", 0.9454, 0.8416, 0.9291], ["Si", 0.6213, 0.3451, 0.8943], ["Si", 0.2315, 0.4675, 0.9288], ["Si", 0.1036, 0.2062, 0.5494], ["O", 0.529, 0.262, 0.2158], ["Hf", 0.8941, 0.0901, 0.9678], ["O", 0.3552, 0.2339, 0.0872], ["O", 0.6578, 0.5259, 0.4457], ["O", 0.343, 0.8696, 0.5277], ["O", 0.9684, 0.2098, 0.5574], ["O", 0.4295, 0.8643, 0.7261], ["O", 0.8318, 0.7338, 0.6876], ["Si", 0.6633, 0.0682, 0.0946], ["O", 0.6393, 0.7958, 0.7688], ["O", 0.4571, 0.6421, 0.913], ["Si", 0.7644, 0.8397, 0.7437], ["O", 0.6574, 0.9432, 0.1435], ["O", 0.528, 0.4916, 0.2872]]}, "structure_after_r2scan": {"lattice_angstrom": [[12.269, -0.406, 0.158], [-0.406, 12.083, -0.078], [0.158, -0.078, 11.61]], "sites_fractional": [["O", 0.6995, 0.6431, 0.9165], ["O", 0.2125, 0.835, 0.0165], ["O", 0.9292, 0.7948, 0.0614], ["Si", 0.4128, 0.5395, 0.2789], ["O", 0.7163, 0.1638, 0.1741], ["Si", 0.3182, 0.9187, 0.0404], ["Si", 0.4985, 0.2091, 0.0866], ["O", 0.8288, 0.8623, 0.8645], ["O", 0.6498, 0.1375, 0.3893], ["O", 0.5413, 0.2106, 0.6053], ["O", 0.7332, 0.4133, 0.952], ["O", 0.175, 0.3155, 0.5018], ["O", 0.0107, 0.9529, 0.9167], ["O", 0.6317, 0.5622, 0.6514], ["O", 0.1274, 0.5567, 0.4228], ["Si", 0.8964, 0.6727, 0.6009], ["Hf", 0.8907, 0.0847, 0.6348], ["Si", 0.3509, 0.9619, 0.7839], ["O", 0.8291, 0.5627, 0.5501], ["Si", 0.2745, 0.1504, 0.1525], ["O", 0.0077, 0.6298, 0.6489], ["Hf", 0.1559, 0.7137, 0.9215], ["Hf", 0.1034, 0.0438, 0.7736], ["Si", 0.3016, 0.5963, 0.7251], ["O", 0.1563, 0.8221, 0.4422], ["O", 0.5415, 0.4544, 0.8574], ["O", 0.2223, 0.9399, 0.762], ["O", 0.3977, 0.4565, 0.535], ["Si", 0.424, 0.7575, 0.199], ["O", 0.4073, 0.8438, 0.0975], ["O", 0.9377, 0.1058, 0.7937], ["O", 0.1599, 0.3524, 0.9542], ["Hf", 0.4969, 0.5899, 0.5346], ["O", 0.8588, 0.0014, 0.4652], ["O", 0.3956, 0.078, 0.7204], ["O", 0.7772, 0.8076, 0.2145], ["Si", 0.4628, 0.8596, 0.5889], ["O", 0.1756, 0.5681, 0.984], ["Hf", 0.252, 0.456, 0.4622], ["O", 0.4007, 0.6251, 0.1718], ["O", 0.1501, 0.1028, 0.4515], ["Hf", 0.7141, 0.5461, 0.0463], ["O", 0.7412, 0.1571, 0.6106], ["O", 0.2482, 0.7015, 0.7857], ["O", 0.7274, 0.5379, 0.2203], ["Si", 0.4707, 0.5142, 0.9675], ["Si", 0.2839, 0.8555, 0.4008], ["Hf", 0.6935, 0.0157, 0.4844], ["Hf", 0.5843, 0.6531, 0.802], ["O", 0.658, 0.9047, 0.3703], ["O", 0.2682, 0.4851, 0.798], ["O", 0.156, 0.1634, 0.6684], ["Si", 0.6594, 0.8579, 0.2394], ["O", 0.5202, 0.9915, 0.559], ["Si", 0.6463, 0.2178, 0.2793], ["Si", 0.6468, 0.4672, 0.3061], ["O", 0.5603, 0.5142, 0.0666], ["O", 0.7632, 0.9501, 0.6606], ["O", 0.709, 0.3689, 0.5843], ["O", 0.1619, 0.201, 0.1212], ["O", 0.5554, 0.292, 0.9931], ["O", 0.331, 0.7841, 0.297], ["O", 0.5428, 0.0903, 0.0524], ["O", 0.6551, 0.2816, 0.7831], ["Si", 0.7112, 0.4993, 0.5621], ["Hf", 0.9938, 0.9107, 0.4501], ["O", 0.2807, 0.0191, 0.123], ["O", 0.3072, 0.4562, 0.3013], ["O", 0.4313, 0.6196, 0.6982], ["O", 0.982, 0.2208, 0.0136], ["O", 0.2934, 0.1769, 0.2886], ["Si", 0.6623, 0.2549, 0.6464], ["O", 0.0124, 0.9731, 0.6197], ["Hf", 0.1205, 0.6714, 0.5297], ["Si", 0.8938, 0.8731, 0.1727], ["O", 0.3713, 0.9667, 0.9201], ["O", 0.2434, 0.5897, 0.5984], ["O", 0.009, 0.7378, 0.8667], ["O", 0.2933, 0.9797, 0.3582], ["O", 0.5386, 0.7629, 0.5553], ["O", 0.4278, 0.623, 0.3897], ["O", 0.9729, 0.8812, 0.2831], ["Si", 0.1138, 0.231, 0.997], ["O", 0.9509, 0.755, 0.4983], ["O", 0.149, 0.1377, 0.9056], ["Si", 0.2765, 0.1032, 0.4019], ["O", 0.8878, 0.9939, 0.1175], ["Si", 0.4521, 0.1076, 0.5971], ["O", 0.3545, 0.4503, 0.996], ["O", 0.7453, 0.0808, 0.9681], ["O", 0.5531, 0.7715, 0.2299], ["O", 0.688, 0.3432, 0.3173], ["O", 0.3659, 0.1336, 0.5004], ["Si", 0.9416, 0.8334, 0.9264], ["Si", 0.6244, 0.3568, 0.8936], ["Si", 0.2374, 0.4621, 0.9352], ["Si", 0.1137, 0.2016, 0.5465], ["O", 0.528, 0.2316, 0.2218], ["Hf", 0.9056, 0.0802, 0.9704], ["O", 0.3697, 0.2148, 0.0764], ["O", 0.644, 0.5201, 0.4424], ["O", 0.3506, 0.8453, 0.5175], ["O", 0.9824, 0.1998, 0.5507], ["O", 0.4236, 0.8688, 0.7223], ["O", 0.8159, 0.7396, 0.6813], ["Si", 0.6685, 0.0687, 0.0818], ["O", 0.635, 0.8066, 0.7759], ["O", 0.4635, 0.6376, 0.9199], ["Si", 0.76, 0.8446, 0.7457], ["O", 0.6531, 0.9506, 0.1434], ["O", 0.5201, 0.4675, 0.2756]]}, "run_times": ["r²SCAN and HSE06 on the channel in our DFT code, 2 runs (3 to 12 atoms): 24 to 45 s each on 16 vCPUs (AMD EPYC, Intel Xeon).", "melt, quench and vibrations of the glass with PET-MAD, 6 runs (111 atoms): 2,100 to 2,562 s each on 4 vCPUs (AMD EPYC).", "r²SCAN relaxation of the glass in our DFT code, 6 runs (111 atoms): 136 to 384 s each on 16 vCPUs (AMD EPYC, Intel Xeon).", "levels of the glass in our DFT code, once with HSE06 and twice with dielectric-dependent PBE0, 6 runs (111 atoms): 381 to 595 s each on 16 vCPUs (AMD EPYC, Intel Xeon).", "melt and quench of the film with PET-MAD, 16 runs (141 atoms): 845 to 2,476 s each on 4 vCPUs (AMD EPYC, Intel Xeon).", "relaxation of the sheet on the film with PET-MAD and D3, 16 runs (177 atoms): 141 to 790 s each on 4 vCPUs (AMD EPYC, Intel Xeon).", "r²SCAN+rVV10 relaxation of the stack in our DFT code, 16 runs (177 atoms): 93 to 211 s each on 16 vCPUs (AMD EPYC)."]}